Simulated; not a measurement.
{"material": "amorphous Ca₀.₆Sc₀.₄O₁.₂ on GaN", "family": "amorphous insulators on GaN and silicon carbide", "design": {"channel": "GaN", "host": "Ca", "guest": "Sc", "share": 0.4, "nitrogen": 0}, "what": "one periodic stack of amorphous Ca₀.₆Sc₀.₄O₁.₂ and GaN(0001), with two interfaces", "formula": "Ca30Ga120Sc20H18N120O69", "method": "Quenched from the melt with the learned potential PET-MAD, and partly relaxed in r²SCAN with the channel's inner planes held. The barriers use this stack's line-up, HSE06 edges for the channel, and dielectric-dependent PBE0 edges for the vibrating glass. The channel is two mirrored halves, whose backs are capped with hydrogen and face each other across a gap.", "check_against_measurements": {"summary": "Barriers for holes were compared with 18 photoemission values from three groups, mostly of simple oxides on GaN. A change of insulator within one group's values was 0.63 eV off, against 1.03 eV for predicting no change, but among the metal oxides alone it was hardly better than predicting no change. Barriers for electrons failed the same check (1.6 eV off, no better than no change), and oxynitrides, the interface's own dipole and the other properties are unchecked.", "properties": {"barrier for holes": {"bar": "missed, with an error in a change of 0.63 eV, where 0.5 was allowed and predicting no change gives 1.03", "least_change_taken_as_resolved": "0.65 eV"}}, "failed": {"barrier for electrons": "an error in a change of 1.63 eV, against a bar of 0.50 and 1.60 for predicting no change"}}, "known_limit": "Against 12 measured cases on GaN and SiC, ten of this method's conduction edges were within about 0.8 eV, as often high as low. MgO's was about 3 eV too low, and that of an oxide of Al and Ti 1.5 eV too high. So a change in the barrier for electrons between insulators was no better than predicting none.", "caveats": ["By our own rule, a cell is partly crystallised if its cations' strongest Bragg peak is over half a perfect crystal's. Glassy ones have 0.15 to 0.4 of it, and some lie between.", "The hybrid's gaps of these glasses can miss those of real films by about 2 eV either way. Silica's is 9.9 eV against a measured 8.9 (Afanas'ev and Stesmans, 2000), and MgO's barriers on GaN are 2.3 eV for holes and 0.1 for electrons, against a measured 1.2 and 2.8 (Supardan and colleagues, 2019)."], "quench_ps": 13.8, "partly_crystallised": false, "strongest_bragg_peak_of_the_cations": 0.277, "barriers_ev": {"electrons": 0.927, "holes": 1.436}, "r2scan_gap_at_one_k_point_ev": 2.218, "largest_force_left_ev_angstrom": 0.095, "structure_from_learned_potential": {"lattice_angstrom": [[9.567, 5.524, 0.0], [-9.567, 5.524, 0.0], [0.0, 0.0, 48.368]], "sites_fractional": [["Ga", 0.9996, 0.4999, 0.5803], ["Ga", 0.1668, 0.8304, 0.5802], ["Ga", 0.0003, 0.9985, 0.5803], ["Ga", 0.1674, 0.3307, 0.5794], ["Ga", 0.3314, 0.6636, 0.5801], ["Ga", 0.3317, 0.1635, 0.5801], ["Ga", 0.5009, 0.4991, 0.5812], ["Ga", 0.6662, 0.8274, 0.5815], ["Ga", 0.4985, 0.9974, 0.5803], ["Ga", 0.6665, 0.3296, 0.5808], ["Ga", 0.8292, 0.6616, 0.5821], ["Ga", 0.829, 0.161, 0.58], ["N", 0.1663, 0.6647, 0.5665], ["N", 0.3322, 0.9975, 0.5668], ["N", 0.1663, 0.1641, 0.5664], ["N", 0.3341, 0.4984, 0.5669], ["N", 0.5002, 0.8306, 0.5677], ["N", 0.4996, 0.3314, 0.5677], ["N", 0.6661, 0.6632, 0.567], ["N", 0.8316, 0.9953, 0.5672], ["N", 0.6644, 0.1634, 0.5665], ["N", 0.8318, 0.4976, 0.5674], ["N", 0.9978, 0.8288, 0.568], ["N", 0.9983, 0.3306, 0.5676], ["Ga", 0.1667, 0.6665, 0.5264], ["Ga", 0.3333, 0.9997, 0.5265], ["Ga", 0.1666, 0.1662, 0.5263], ["Ga", 0.3339, 0.5, 0.5266], ["Ga", 0.5004, 0.8331, 0.527], ["Ga", 0.5001, 0.3334, 0.527], ["Ga", 0.6668, 0.6663, 0.5268], ["Ga", 0.8329, 0.9991, 0.5268], ["Ga", 0.6663, 0.1664, 0.5264], ["Ga", 0.833, 0.5, 0.5269], ["Ga", 0.9994, 0.8323, 0.5271], ["Ga", 0.9997, 0.333, 0.5268], ["N", 0.0, 0.5, 0.5132], ["N", 0.1667, 0.8333, 0.5132], ["N", 0.0, 0.0, 0.5132], ["N", 0.1667, 0.3333, 0.5132], ["N", 0.3333, 0.6667, 0.5132], ["N", 0.3333, 0.1667, 0.5132], ["N", 0.5, 0.5, 0.5132], ["N", 0.6667, 0.8333, 0.5132], ["N", 0.5, 0.0, 0.5132], ["N", 0.6667, 0.3333, 0.5132], ["N", 0.8333, 0.6667, 0.5132], ["N", 0.8333, 0.1667, 0.5132], ["Ga", 0.0, 0.5, 0.4727], ["Ga", 0.1667, 0.8333, 0.4727], ["Ga", 0.0, 0.0, 0.4727], ["Ga", 0.1667, 0.3333, 0.4727], ["Ga", 0.3333, 0.6667, 0.4727], ["Ga", 0.3333, 0.1667, 0.4727], ["Ga", 0.5, 0.5, 0.4727], ["Ga", 0.6667, 0.8333, 0.4727], ["Ga", 0.5, 0.0, 0.4727], ["Ga", 0.6667, 0.3333, 0.4727], ["Ga", 0.8333, 0.6667, 0.4727], ["Ga", 0.8333, 0.1667, 0.4727], ["N", 0.1667, 0.6667, 0.4595], ["N", 0.3333, 1.0, 0.4595], ["N", 0.1667, 0.1667, 0.4595], ["N", 0.3333, 0.5, 0.4595], ["N", 0.5, 0.8333, 0.4595], ["N", 0.5, 0.3333, 0.4595], ["N", 0.6667, 0.6667, 0.4595], ["N", 0.8333, 1.0, 0.4595], ["N", 0.6667, 0.1667, 0.4595], ["N", 0.8333, 0.5, 0.4595], ["N", 0.0, 0.8333, 0.4595], ["N", 1.0, 0.3333, 0.4595], ["Ga", 0.1667, 0.6667, 0.419], ["Ga", 0.3333, 1.0, 0.419], ["Ga", 0.1667, 0.1667, 0.419], ["Ga", 0.3333, 0.5, 0.419], ["Ga", 0.5, 0.8333, 0.419], ["Ga", 0.5, 0.3333, 0.419], ["Ga", 0.6667, 0.6667, 0.419], ["Ga", 0.8333, 1.0, 0.419], ["Ga", 0.6667, 0.1667, 0.419], ["Ga", 0.8333, 0.5, 0.419], ["Ga", 0.0, 0.8333, 0.419], ["Ga", 1.0, 0.3333, 0.419], ["N", 0.0, 0.5, 0.4058], ["N", 0.1667, 0.8333, 0.4058], ["N", 0.0, 0.0, 0.4058], ["N", 0.1667, 0.3333, 0.4058], ["N", 0.3333, 0.6667, 0.4058], ["N", 0.3333, 0.1667, 0.4058], ["N", 0.5, 0.5, 0.4058], ["N", 0.6667, 0.8333, 0.4058], ["N", 0.5, 0.0, 0.4058], ["N", 0.6667, 0.3333, 0.4058], ["N", 0.8333, 0.6667, 0.4058], ["N", 0.8333, 0.1667, 0.4058], ["Ga", 0.0, 0.5, 0.3653], ["Ga", 0.1667, 0.8333, 0.3653], ["Ga", 0.0, 0.0, 0.3653], ["Ga", 0.1667, 0.3333, 0.3653], ["Ga", 0.3333, 0.6667, 0.3653], ["Ga", 0.3333, 0.1667, 0.3653], ["Ga", 0.5, 0.5, 0.3653], ["Ga", 0.6667, 0.8333, 0.3653], ["Ga", 0.5, 0.0, 0.3653], ["Ga", 0.6667, 0.3333, 0.3653], ["Ga", 0.8333, 0.6667, 0.3653], ["Ga", 0.8333, 0.1667, 0.3653], ["N", 0.1667, 0.6667, 0.3521], ["N", 0.3333, 1.0, 0.3521], ["N", 0.1667, 0.1667, 0.3521], ["N", 0.3333, 0.5, 0.3521], ["N", 0.5, 0.8333, 0.3521], ["N", 0.5, 0.3333, 0.3521], ["N", 0.6667, 0.6667, 0.3521], ["N", 0.8333, 1.0, 0.3521], ["N", 0.6667, 0.1667, 0.3521], ["N", 0.8333, 0.5, 0.3521], ["N", 0.0, 0.8333, 0.3521], ["N", 1.0, 0.3333, 0.3521], ["H", 0.3333, 1.0, 0.331], ["H", 0.1667, 0.1667, 0.331], ["H", 0.3333, 0.5, 0.331], ["H", 0.5, 0.8333, 0.331], ["H", 0.6667, 0.6667, 0.331], ["H", 0.6667, 0.1667, 0.331], ["H", 0.8333, 0.5, 0.331], ["H", 0.0, 0.8333, 0.331], ["H", 1.0, 0.3333, 0.331], ["Ga", 0.9993, 0.5013, 0.0083], ["Ga", 0.1664, 0.841, 0.001], ["Ga", 0.0006, 0.0033, 0.0002], ["Ga", 0.1692, 0.337, 0.9975], ["Ga", 0.3345, 0.6687, 0.9989], ["Ga", 0.3401, 0.1704, 0.0029], ["Ga", 0.5017, 0.5013, 0.9966], ["Ga", 0.6689, 0.8345, 0.9972], ["Ga", 0.4997, 0.0014, 0.9998], ["Ga", 0.6666, 0.3368, 0.0027], ["Ga", 0.8357, 0.6695, 0.9964], ["Ga", 0.834, 0.1681, 0.998], ["N", 0.1672, 0.6704, 0.0132], ["N", 0.336, 0.0007, 0.0147], ["N", 0.1689, 0.172, 0.013], ["N", 0.3334, 0.5012, 0.0119], ["N", 0.5012, 0.8349, 0.0122], ["N", 0.5021, 0.3397, 0.0145], ["N", 0.6684, 0.6675, 0.0116], ["N", 0.8334, 0.0037, 0.0125], ["N", 0.668, 0.167, 0.0132], ["N", 0.8352, 0.5058, 0.0142], ["N", 0.9973, 0.835, 0.0132], ["N", 0.0022, 0.334, 0.0126], ["Ga", 0.1694, 0.6693, 0.0544], ["Ga", 0.3344, 0.0002, 0.0544], ["Ga", 0.1666, 0.1673, 0.0534], ["Ga", 0.334, 0.4998, 0.0526], ["Ga", 0.5011, 0.8337, 0.0529], ["Ga", 0.5, 0.3353, 0.0542], ["Ga", 0.6667, 0.6666, 0.0521], ["Ga", 0.8326, 0.9997, 0.0529], ["Ga", 0.6668, 0.1659, 0.0535], ["Ga", 0.8318, 0.5018, 0.0548], ["Ga", 0.9985, 0.8329, 0.0533], ["Ga", 0.0004, 0.3306, 0.0541], ["N", 0.0, 0.5, 0.0669], ["N", 0.1667, 0.8333, 0.0669], ["N", 0.0, 0.0, 0.0669], ["N", 0.1667, 0.3333, 0.0669], ["N", 0.3333, 0.6667, 0.0669], ["N", 0.3333, 0.1667, 0.0669], ["N", 0.5, 0.5, 0.0669], ["N", 0.6667, 0.8333, 0.0669], ["N", 0.5, 0.0, 0.0669], ["N", 0.6667, 0.3333, 0.0669], ["N", 0.8333, 0.6667, 0.0669], ["N", 0.8333, 0.1667, 0.0669], ["Ga", 0.0, 0.5, 0.1074], ["Ga", 0.1667, 0.8333, 0.1074], ["Ga", 0.0, 0.0, 0.1074], ["Ga", 0.1667, 0.3333, 0.1074], ["Ga", 0.3333, 0.6667, 0.1074], ["Ga", 0.3333, 0.1667, 0.1074], ["Ga", 0.5, 0.5, 0.1074], ["Ga", 0.6667, 0.8333, 0.1074], ["Ga", 0.5, 0.0, 0.1074], ["Ga", 0.6667, 0.3333, 0.1074], ["Ga", 0.8333, 0.6667, 0.1074], ["Ga", 0.8333, 0.1667, 0.1074], ["N", 0.1667, 0.6667, 0.1206], ["N", 0.3333, 1.0, 0.1206], ["N", 0.1667, 0.1667, 0.1206], ["N", 0.3333, 0.5, 0.1206], ["N", 0.5, 0.8333, 0.1206], ["N", 0.5, 0.3333, 0.1206], ["N", 0.6667, 0.6667, 0.1206], ["N", 0.8333, 1.0, 0.1206], ["N", 0.6667, 0.1667, 0.1206], ["N", 0.8333, 0.5, 0.1206], ["N", 0.0, 0.8333, 0.1206], ["N", 1.0, 0.3333, 0.1206], ["Ga", 0.1667, 0.6667, 0.1611], ["Ga", 0.3333, 1.0, 0.1611], ["Ga", 0.1667, 0.1667, 0.1611], ["Ga", 0.3333, 0.5, 0.1611], ["Ga", 0.5, 0.8333, 0.1611], ["Ga", 0.5, 0.3333, 0.1611], ["Ga", 0.6667, 0.6667, 0.1611], ["Ga", 0.8333, 1.0, 0.1611], ["Ga", 0.6667, 0.1667, 0.1611], ["Ga", 0.8333, 0.5, 0.1611], ["Ga", 0.0, 0.8333, 0.1611], ["Ga", 1.0, 0.3333, 0.1611], ["N", 0.0, 0.5, 0.1743], ["N", 0.1667, 0.8333, 0.1743], ["N", 0.0, 0.0, 0.1743], ["N", 0.1667, 0.3333, 0.1743], ["N", 0.3333, 0.6667, 0.1743], ["N", 0.3333, 0.1667, 0.1743], ["N", 0.5, 0.5, 0.1743], ["N", 0.6667, 0.8333, 0.1743], ["N", 0.5, 0.0, 0.1743], ["N", 0.6667, 0.3333, 0.1743], ["N", 0.8333, 0.6667, 0.1743], ["N", 0.8333, 0.1667, 0.1743], ["Ga", 0.0, 0.5, 0.2148], ["Ga", 0.1667, 0.8333, 0.2148], ["Ga", 0.0, 0.0, 0.2148], ["Ga", 0.1667, 0.3333, 0.2148], ["Ga", 0.3333, 0.6667, 0.2148], ["Ga", 0.3333, 0.1667, 0.2148], ["Ga", 0.5, 0.5, 0.2148], ["Ga", 0.6667, 0.8333, 0.2148], ["Ga", 0.5, 0.0, 0.2148], ["Ga", 0.6667, 0.3333, 0.2148], ["Ga", 0.8333, 0.6667, 0.2148], ["Ga", 0.8333, 0.1667, 0.2148], ["N", 0.1667, 0.6667, 0.228], ["N", 0.3333, 1.0, 0.228], ["N", 0.1667, 0.1667, 0.228], ["N", 0.3333, 0.5, 0.228], ["N", 0.5, 0.8333, 0.228], ["N", 0.5, 0.3333, 0.228], ["N", 0.6667, 0.6667, 0.228], ["N", 0.8333, 1.0, 0.228], ["N", 0.6667, 0.1667, 0.228], ["N", 0.8333, 0.5, 0.228], ["N", 0.0, 0.8333, 0.228], ["N", 1.0, 0.3333, 0.228], ["H", 0.3333, 1.0, 0.2491], ["H", 0.1667, 0.1667, 0.2491], ["H", 0.3333, 0.5, 0.2491], ["H", 0.5, 0.8333, 0.2491], ["H", 0.6667, 0.6667, 0.2491], ["H", 0.6667, 0.1667, 0.2491], ["H", 0.8333, 0.5, 0.2491], ["H", 0.0, 0.8333, 0.2491], ["H", 1.0, 0.3333, 0.2491], ["Ca", 0.8926, 0.3067, 0.7525], ["O", 0.8935, 0.988, 0.8072], ["Sc", 0.1748, 0.541, 0.795], ["Sc", 0.6575, 0.1555, 0.6415], ["Sc", 0.5321, 0.9932, 0.7571], ["O", 0.494, 0.1426, 0.665], ["Ca", 0.4983, 0.3262, 0.6442], ["Ca", 0.6656, 0.4882, 0.9352], ["Ca", 0.499, 0.2633, 0.8057], ["O", 0.4374, 0.1226, 0.8442], ["O", 0.4211, 0.0904, 0.7427], ["O", 0.2342, 0.9835, 0.7943], ["O", 0.3196, 0.6527, 0.6186], ["O", 0.0033, 0.1573, 0.6695], ["Sc", 0.6685, 0.6616, 0.6469], ["O", 0.3453, 0.1597, 0.9654], ["Ca", 0.4142, 0.5403, 0.8276], ["O", 0.3793, 0.6053, 0.7847], ["O", 0.8194, 0.2938, 0.6697], ["O", 0.1602, 0.3267, 0.9578], ["O", 0.1776, 0.827, 0.6187], ["O", 0.6798, 0.1393, 0.7272], ["O", 0.4935, 0.6392, 0.6667], ["O", 0.4914, 0.4905, 0.9591], ["O", 0.7746, 0.6395, 0.7904], ["O", 0.3198, 0.8304, 0.6679], ["Sc", 0.7262, 0.5986, 0.8301], ["O", 0.9294, 0.7657, 0.84], ["Ca", 0.1327, 0.6679, 0.9399], ["O", 0.1779, 0.3289, 0.6178], ["O", 0.0109, 0.0083, 0.6184], ["Ca", 0.8556, 0.8521, 0.9372], ["O", 0.3065, 0.8439, 0.9141], ["Sc", 0.1918, 0.1635, 0.9474], ["O", 0.8148, 0.6519, 0.6205], ["Ca", 0.6263, 0.3348, 0.8678], ["Ca", 0.2831, 0.6835, 0.8802], ["O", 0.5018, 0.5044, 0.6197], ["Ca", 0.8308, 0.4857, 0.6467], ["Sc", 0.6709, 0.1989, 0.9457], ["Ca", 0.1114, 0.1883, 0.8128], ["O", 0.505, 0.9567, 0.798], ["O", 0.1333, 0.51, 0.911], ["Ca", 0.8308, 0.9851, 0.6437], ["O", 0.6317, 0.7287, 0.841], ["Ca", 0.6489, 0.8711, 0.8059], ["O", 0.66, 0.0057, 0.6707], ["O", 0.1783, 0.5085, 0.6664], ["O", 0.8397, 0.1992, 0.9603], ["Ca", 0.8547, 0.6397, 0.703], ["O", 0.5287, 0.4327, 0.8336], ["O", 0.6653, 0.8099, 0.6197], ["Ca", 0.4684, 0.4808, 0.6981], ["Ca", 0.0047, 0.824, 0.7922], ["Ca", 0.0008, 0.8246, 0.6434], ["O", 0.8514, 0.4901, 0.7393], ["Ca", 0.2233, 0.6654, 0.7034], ["O", 0.0925, 0.0817, 0.8532], ["Ca", 0.2366, 0.0133, 0.8719], ["O", 0.2042, 0.5351, 0.8349], ["O", 0.5063, 0.5197, 0.7429], ["O", 0.6991, 0.2761, 0.9091], ["O", 0.4094, 0.8244, 0.7327], ["O", 0.6675, 0.3178, 0.619], ["Ca", 0.4971, 0.823, 0.6443], ["Ca", 0.9849, 0.3034, 0.9255], ["Ca", 0.0222, 0.6161, 0.8413], ["O", 0.8376, 0.8111, 0.6739], ["O", 0.6456, 0.8747, 0.7599], ["Ca", 0.4678, 0.9986, 0.699], ["O", 0.1731, 0.8537, 0.9636], ["Sc", 0.3271, 0.9947, 0.6427], ["O", 0.3119, 0.3353, 0.6662], ["O", 0.3054, 0.2579, 0.7849], ["O", 0.8163, 0.8764, 0.8899], ["Sc", 0.3326, 0.4981, 0.6411], ["O", 0.6631, 0.5424, 0.8894], ["O", 0.6851, 0.2965, 0.7774], ["O", 0.7947, 0.4623, 0.8313], ["O", 0.4669, 0.6807, 0.9006], ["O", 0.0439, 0.944, 0.7475], ["O", 0.946, 0.171, 0.7253], ["Sc", 0.6368, 0.7012, 0.8826], ["Sc", 0.299, 0.3889, 0.7563], ["Sc", 0.4723, 0.6873, 0.7481], ["O", 0.317, 0.6682, 0.9614], ["Sc", 0.1681, 0.1635, 0.6418], ["O", 0.007, 0.5122, 0.6185], ["Ca", 0.0519, 0.0234, 0.7014], ["O", 0.5017, 0.0164, 0.9603], ["O", 0.0383, 0.6121, 0.7934], ["Ca", 0.6169, 0.3089, 0.7345], ["Sc", 0.8283, 0.4995, 0.7828], ["O", 0.1772, 0.0147, 0.6658], ["O", 0.0923, 0.3479, 0.7801], ["Sc", 0.3508, 0.9498, 0.8212], ["O", 0.6795, 0.3508, 0.9658], ["Ca", 0.5004, 0.8345, 0.9364], ["Ca", 0.3355, 0.5149, 0.9345], ["Sc", 0.3191, 0.9904, 0.9399], ["Sc", 0.1632, 0.6612, 0.6427], ["O", 0.8129, 0.15, 0.618], ["Ca", 0.1488, 0.334, 0.6986], ["O", 0.0139, 0.0216, 0.9623], ["O", 0.4935, 0.9986, 0.6187], ["Sc", 0.8056, 0.1481, 0.6952], ["O", 0.3225, 0.1528, 0.6186], ["O", 0.246, 0.2347, 0.7287], ["O", 0.6625, 0.5036, 0.6754], ["O", 0.2752, 0.5219, 0.7275], ["O", 0.6768, 0.8445, 0.9597], ["O", 0.8473, 0.6659, 0.9586], ["Ca", 0.8807, 0.9992, 0.7579], ["O", 0.2322, 0.8162, 0.8504], ["Ca", 0.9965, 0.3263, 0.6398], ["Sc", 0.2513, 0.0879, 0.7576], ["Sc", 0.9074, 0.9247, 0.8505], ["O", 0.0176, 0.6558, 0.6724], ["O", 0.2344, 0.0823, 0.9153]]}, "structure_after_r2scan": {"lattice_angstrom": [[9.567, 5.524, 0.0], [-9.567, 5.524, 0.0], [0.0, 0.0, 48.368]], "sites_fractional": [["Ga", 0.9998, 0.5, 0.5802], ["Ga", 0.167, 0.8304, 0.5801], ["Ga", 0.0005, 0.9985, 0.5802], ["Ga", 0.1678, 0.3306, 0.5793], ["Ga", 0.3315, 0.6635, 0.58], ["Ga", 0.3318, 0.1633, 0.58], ["Ga", 0.5009, 0.4989, 0.5809], ["Ga", 0.6663, 0.8273, 0.5813], ["Ga", 0.4987, 0.9973, 0.5802], ["Ga", 0.6668, 0.3295, 0.5807], ["Ga", 0.8295, 0.6615, 0.5818], ["Ga", 0.8291, 0.1608, 0.5799], ["N", 0.1666, 0.6647, 0.5665], ["N", 0.3325, 0.9975, 0.5668], ["N", 0.1666, 0.1641, 0.5664], ["N", 0.3343, 0.4984, 0.5669], ["N", 0.5003, 0.8305, 0.5677], ["N", 0.4998, 0.3311, 0.5677], ["N", 0.6663, 0.6632, 0.5669], ["N", 0.8319, 0.9953, 0.5672], ["N", 0.6645, 0.1633, 0.5666], ["N", 0.832, 0.4974, 0.5673], ["N", 0.9982, 0.829, 0.5679], ["N", 0.9987, 0.3306, 0.5676], ["Ga", 0.1668, 0.6665, 0.5264], ["Ga", 0.3333, 0.9997, 0.5265], ["Ga", 0.1667, 0.1662, 0.5263], ["Ga", 0.334, 0.5001, 0.5266], ["Ga", 0.5005, 0.8331, 0.527], ["Ga", 0.5002, 0.3333, 0.527], ["Ga", 0.6669, 0.6663, 0.5268], ["Ga", 0.8329, 0.9991, 0.5268], ["Ga", 0.6663, 0.1664, 0.5265], ["Ga", 0.833, 0.5, 0.5269], ["Ga", 0.9994, 0.8324, 0.5271], ["Ga", 0.9997, 0.3331, 0.5268], ["N", 0.0, 0.5, 0.5132], ["N", 0.1667, 0.8333, 0.5132], ["N", 0.0, 0.0, 0.5132], ["N", 0.1667, 0.3333, 0.5132], ["N", 0.3333, 0.6667, 0.5132], ["N", 0.3333, 0.1667, 0.5132], ["N", 0.5, 0.5, 0.5132], ["N", 0.6667, 0.8333, 0.5132], ["N", 0.5, 0.0, 0.5132], ["N", 0.6667, 0.3333, 0.5132], ["N", 0.8333, 0.6667, 0.5132], ["N", 0.8333, 0.1667, 0.5132], ["Ga", 0.0, 0.5, 0.4727], ["Ga", 0.1667, 0.8333, 0.4727], ["Ga", 0.0, 0.0, 0.4727], ["Ga", 0.1667, 0.3333, 0.4727], ["Ga", 0.3333, 0.6667, 0.4727], ["Ga", 0.3333, 0.1667, 0.4727], ["Ga", 0.5, 0.5, 0.4727], ["Ga", 0.6667, 0.8333, 0.4727], ["Ga", 0.5, 0.0, 0.4727], ["Ga", 0.6667, 0.3333, 0.4727], ["Ga", 0.8333, 0.6667, 0.4727], ["Ga", 0.8333, 0.1667, 0.4727], ["N", 0.1667, 0.6667, 0.4595], ["N", 0.3333, 1.0, 0.4595], ["N", 0.1667, 0.1667, 0.4595], ["N", 0.3333, 0.5, 0.4595], ["N", 0.5, 0.8333, 0.4595], ["N", 0.5, 0.3333, 0.4595], ["N", 0.6667, 0.6667, 0.4595], ["N", 0.8333, 1.0, 0.4595], ["N", 0.6667, 0.1667, 0.4595], ["N", 0.8333, 0.5, 0.4595], ["N", 0.0, 0.8333, 0.4595], ["N", 1.0, 0.3333, 0.4595], ["Ga", 0.1667, 0.6667, 0.419], ["Ga", 0.3333, 1.0, 0.419], ["Ga", 0.1667, 0.1667, 0.419], ["Ga", 0.3333, 0.5, 0.419], ["Ga", 0.5, 0.8333, 0.419], ["Ga", 0.5, 0.3333, 0.419], ["Ga", 0.6667, 0.6667, 0.419], ["Ga", 0.8333, 1.0, 0.419], ["Ga", 0.6667, 0.1667, 0.419], ["Ga", 0.8333, 0.5, 0.419], ["Ga", 0.0, 0.8333, 0.419], ["Ga", 1.0, 0.3333, 0.419], ["N", 0.0, 0.5, 0.4058], ["N", 0.1667, 0.8333, 0.4058], ["N", 0.0, 0.0, 0.4058], ["N", 0.1667, 0.3333, 0.4058], ["N", 0.3333, 0.6667, 0.4058], ["N", 0.3333, 0.1667, 0.4058], ["N", 0.5, 0.5, 0.4058], ["N", 0.6667, 0.8333, 0.4058], ["N", 0.5, 0.0, 0.4058], ["N", 0.6667, 0.3333, 0.4058], ["N", 0.8333, 0.6667, 0.4058], ["N", 0.8333, 0.1667, 0.4058], ["Ga", 0.0, 0.5, 0.3653], ["Ga", 0.1667, 0.8333, 0.3653], ["Ga", 0.0, 0.0, 0.3653], ["Ga", 0.1667, 0.3333, 0.3653], ["Ga", 0.3333, 0.6667, 0.3653], ["Ga", 0.3333, 0.1667, 0.3653], ["Ga", 0.5, 0.5, 0.3653], ["Ga", 0.6667, 0.8333, 0.3653], ["Ga", 0.5, 0.0, 0.3653], ["Ga", 0.6667, 0.3333, 0.3653], ["Ga", 0.8333, 0.6667, 0.3653], ["Ga", 0.8333, 0.1667, 0.3653], ["N", 0.1667, 0.6667, 0.3521], ["N", 0.3333, 1.0, 0.3521], ["N", 0.1667, 0.1667, 0.3521], ["N", 0.3333, 0.5, 0.3521], ["N", 0.5, 0.8333, 0.3521], ["N", 0.5, 0.3333, 0.3521], ["N", 0.6667, 0.6667, 0.3521], ["N", 0.8333, 1.0, 0.3521], ["N", 0.6667, 0.1667, 0.3521], ["N", 0.8333, 0.5, 0.3521], ["N", 0.0, 0.8333, 0.3521], ["N", 1.0, 0.3333, 0.3521], ["H", 0.3333, 1.0, 0.331], ["H", 0.1667, 0.1667, 0.331], ["H", 0.3333, 0.5, 0.331], ["H", 0.5, 0.8333, 0.331], ["H", 0.6667, 0.6667, 0.331], ["H", 0.6667, 0.1667, 0.331], ["H", 0.8333, 0.5, 0.331], ["H", 0.0, 0.8333, 0.331], ["H", 1.0, 0.3333, 0.331], ["Ga", 0.9992, 0.5012, 0.0082], ["Ga", 0.1663, 0.841, 0.0008], ["Ga", 0.0004, 0.0032, 0.0003], ["Ga", 0.169, 0.3371, 0.9973], ["Ga", 0.3338, 0.6686, 0.9987], ["Ga", 0.3391, 0.1708, 0.0023], ["Ga", 0.5003, 0.5028, 0.997], ["Ga", 0.669, 0.8356, 0.9971], ["Ga", 0.5001, 0.0026, 0.9993], ["Ga", 0.6657, 0.337, 0.0016], ["Ga", 0.8359, 0.6714, 0.9969], ["Ga", 0.836, 0.1697, 0.9978], ["N", 0.1671, 0.6708, 0.0131], ["N", 0.3364, 0.0018, 0.0142], ["N", 0.1687, 0.172, 0.0129], ["N", 0.3326, 0.5018, 0.0121], ["N", 0.501, 0.8358, 0.0119], ["N", 0.502, 0.3399, 0.014], ["N", 0.6682, 0.6688, 0.0117], ["N", 0.8335, 0.0043, 0.0124], ["N", 0.6686, 0.1684, 0.0126], ["N", 0.834, 0.505, 0.0137], ["N", 0.9982, 0.8357, 0.0134], ["N", 0.0027, 0.3346, 0.0127], ["Ga", 0.1694, 0.6695, 0.0543], ["Ga", 0.3345, 0.0004, 0.0541], ["Ga", 0.1666, 0.1675, 0.0533], ["Ga", 0.3337, 0.4997, 0.0526], ["Ga", 0.5011, 0.834, 0.0527], ["Ga", 0.5, 0.3352, 0.0538], ["Ga", 0.6666, 0.6669, 0.0522], ["Ga", 0.8325, 0.9998, 0.0529], ["Ga", 0.6668, 0.1661, 0.0532], ["Ga", 0.8313, 0.5015, 0.0544], ["Ga", 0.9987, 0.8332, 0.0534], ["Ga", 0.0006, 0.3306, 0.054], ["N", 0.0, 0.5, 0.0669], ["N", 0.1667, 0.8333, 0.0669], ["N", 0.0, 0.0, 0.0669], ["N", 0.1667, 0.3333, 0.0669], ["N", 0.3333, 0.6667, 0.0669], ["N", 0.3333, 0.1667, 0.0669], ["N", 0.5, 0.5, 0.0669], ["N", 0.6667, 0.8333, 0.0669], ["N", 0.5, 0.0, 0.0669], ["N", 0.6667, 0.3333, 0.0669], ["N", 0.8333, 0.6667, 0.0669], ["N", 0.8333, 0.1667, 0.0669], ["Ga", 0.0, 0.5, 0.1074], ["Ga", 0.1667, 0.8333, 0.1074], ["Ga", 0.0, 0.0, 0.1074], ["Ga", 0.1667, 0.3333, 0.1074], ["Ga", 0.3333, 0.6667, 0.1074], ["Ga", 0.3333, 0.1667, 0.1074], ["Ga", 0.5, 0.5, 0.1074], ["Ga", 0.6667, 0.8333, 0.1074], ["Ga", 0.5, 0.0, 0.1074], ["Ga", 0.6667, 0.3333, 0.1074], ["Ga", 0.8333, 0.6667, 0.1074], ["Ga", 0.8333, 0.1667, 0.1074], ["N", 0.1667, 0.6667, 0.1206], ["N", 0.3333, 1.0, 0.1206], ["N", 0.1667, 0.1667, 0.1206], ["N", 0.3333, 0.5, 0.1206], ["N", 0.5, 0.8333, 0.1206], ["N", 0.5, 0.3333, 0.1206], ["N", 0.6667, 0.6667, 0.1206], ["N", 0.8333, 1.0, 0.1206], ["N", 0.6667, 0.1667, 0.1206], ["N", 0.8333, 0.5, 0.1206], ["N", 0.0, 0.8333, 0.1206], ["N", 1.0, 0.3333, 0.1206], ["Ga", 0.1667, 0.6667, 0.1611], ["Ga", 0.3333, 1.0, 0.1611], ["Ga", 0.1667, 0.1667, 0.1611], ["Ga", 0.3333, 0.5, 0.1611], ["Ga", 0.5, 0.8333, 0.1611], ["Ga", 0.5, 0.3333, 0.1611], ["Ga", 0.6667, 0.6667, 0.1611], ["Ga", 0.8333, 1.0, 0.1611], ["Ga", 0.6667, 0.1667, 0.1611], ["Ga", 0.8333, 0.5, 0.1611], ["Ga", 0.0, 0.8333, 0.1611], ["Ga", 1.0, 0.3333, 0.1611], ["N", 0.0, 0.5, 0.1743], ["N", 0.1667, 0.8333, 0.1743], ["N", 0.0, 0.0, 0.1743], ["N", 0.1667, 0.3333, 0.1743], ["N", 0.3333, 0.6667, 0.1743], ["N", 0.3333, 0.1667, 0.1743], ["N", 0.5, 0.5, 0.1743], ["N", 0.6667, 0.8333, 0.1743], ["N", 0.5, 0.0, 0.1743], ["N", 0.6667, 0.3333, 0.1743], ["N", 0.8333, 0.6667, 0.1743], ["N", 0.8333, 0.1667, 0.1743], ["Ga", 0.0, 0.5, 0.2148], ["Ga", 0.1667, 0.8333, 0.2148], ["Ga", 0.0, 0.0, 0.2148], ["Ga", 0.1667, 0.3333, 0.2148], ["Ga", 0.3333, 0.6667, 0.2148], ["Ga", 0.3333, 0.1667, 0.2148], ["Ga", 0.5, 0.5, 0.2148], ["Ga", 0.6667, 0.8333, 0.2148], ["Ga", 0.5, 0.0, 0.2148], ["Ga", 0.6667, 0.3333, 0.2148], ["Ga", 0.8333, 0.6667, 0.2148], ["Ga", 0.8333, 0.1667, 0.2148], ["N", 0.1667, 0.6667, 0.228], ["N", 0.3333, 1.0, 0.228], ["N", 0.1667, 0.1667, 0.228], ["N", 0.3333, 0.5, 0.228], ["N", 0.5, 0.8333, 0.228], ["N", 0.5, 0.3333, 0.228], ["N", 0.6667, 0.6667, 0.228], ["N", 0.8333, 1.0, 0.228], ["N", 0.6667, 0.1667, 0.228], ["N", 0.8333, 0.5, 0.228], ["N", 0.0, 0.8333, 0.228], ["N", 1.0, 0.3333, 0.228], ["H", 0.3333, 1.0, 0.2491], ["H", 0.1667, 0.1667, 0.2491], ["H", 0.3333, 0.5, 0.2491], ["H", 0.5, 0.8333, 0.2491], ["H", 0.6667, 0.6667, 0.2491], ["H", 0.6667, 0.1667, 0.2491], ["H", 0.8333, 0.5, 0.2491], ["H", 0.0, 0.8333, 0.2491], ["H", 1.0, 0.3333, 0.2491], ["Ca", 0.8973, 0.3026, 0.7526], ["O", 0.8886, 0.9814, 0.8063], ["Sc", 0.1761, 0.5417, 0.7955], ["Sc", 0.658, 0.155, 0.6413], ["Sc", 0.5303, 0.993, 0.7571], ["O", 0.4945, 0.1422, 0.6648], ["Ca", 0.4981, 0.3255, 0.6442], ["Ca", 0.6634, 0.4967, 0.9371], ["Ca", 0.4999, 0.2625, 0.8055], ["O", 0.4431, 0.1255, 0.8448], ["O", 0.4248, 0.0958, 0.7428], ["O", 0.2405, 0.9914, 0.795], ["O", 0.3203, 0.6527, 0.6184], ["O", 0.0036, 0.1587, 0.6696], ["Sc", 0.6695, 0.6612, 0.6464], ["O", 0.3392, 0.1591, 0.9647], ["Ca", 0.4122, 0.5323, 0.8276], ["O", 0.3783, 0.6041, 0.785], ["O", 0.8201, 0.2925, 0.6696], ["O", 0.1604, 0.3261, 0.958], ["O", 0.1773, 0.8269, 0.6186], ["O", 0.6812, 0.1373, 0.7271], ["O", 0.4939, 0.6376, 0.6663], ["O", 0.4896, 0.4964, 0.9595], ["O", 0.7786, 0.6391, 0.7893], ["O", 0.3197, 0.8307, 0.6677], ["Sc", 0.7292, 0.598, 0.829], ["O", 0.9297, 0.764, 0.8396], ["Ca", 0.1341, 0.668, 0.9394], ["O", 0.178, 0.3285, 0.6176], ["O", 0.0107, 0.0078, 0.6183], ["Ca", 0.8531, 0.8531, 0.9369], ["O", 0.3083, 0.8458, 0.9138], ["Sc", 0.1841, 0.1614, 0.9468], ["O", 0.8164, 0.6518, 0.6201], ["Ca", 0.6359, 0.3367, 0.8674], ["Ca", 0.2851, 0.6861, 0.8796], ["O", 0.5011, 0.5028, 0.6194], ["Ca", 0.8312, 0.4851, 0.6468], ["Sc", 0.676, 0.1957, 0.9451], ["Ca", 0.1066, 0.1837, 0.8117], ["O", 0.5046, 0.9556, 0.798], ["O", 0.1319, 0.5132, 0.9094], ["Ca", 0.8312, 0.9846, 0.6437], ["O", 0.6327, 0.7231, 0.8406], ["Ca", 0.6424, 0.8636, 0.8053], ["O", 0.6605, 0.0051, 0.6705], ["O", 0.1785, 0.5095, 0.6662], ["O", 0.8439, 0.2031, 0.9601], ["Ca", 0.855, 0.6413, 0.7025], ["O", 0.5334, 0.4315, 0.8338], ["O", 0.6652, 0.8104, 0.6195], ["Ca", 0.4722, 0.4813, 0.6976], ["Ca", 0.0117, 0.8251, 0.7923], ["Ca", 0.0012, 0.8247, 0.6437], ["O", 0.8569, 0.4911, 0.7389], ["Ca", 0.2135, 0.6673, 0.7034], ["O", 0.0882, 0.0781, 0.852], ["Ca", 0.2355, 0.0148, 0.8716], ["O", 0.2074, 0.538, 0.8353], ["O", 0.5011, 0.5266, 0.7421], ["O", 0.7414, 0.2691, 0.908], ["O", 0.4031, 0.8262, 0.7324], ["O", 0.6676, 0.3179, 0.6189], ["Ca", 0.4972, 0.822, 0.6445], ["Ca", 0.9635, 0.3066, 0.92], ["Ca", 0.0244, 0.6174, 0.8415], ["O", 0.8329, 0.8068, 0.6729], ["O", 0.6393, 0.8731, 0.7594], ["Ca", 0.47, 0.9993, 0.6987], ["O", 0.1726, 0.851, 0.9634], ["Sc", 0.3271, 0.9944, 0.6427], ["O", 0.3112, 0.3354, 0.6663], ["O", 0.3078, 0.2629, 0.7851], ["O", 0.8124, 0.8696, 0.8891], ["Sc", 0.3331, 0.4977, 0.641], ["O", 0.6607, 0.5343, 0.8905], ["O", 0.6885, 0.2975, 0.7772], ["O", 0.7985, 0.4624, 0.8316], ["O", 0.4659, 0.6775, 0.9002], ["O", 0.05, 0.9465, 0.7478], ["O", 0.9463, 0.1648, 0.7255], ["Sc", 0.6344, 0.6934, 0.8824], ["Sc", 0.2978, 0.3921, 0.7565], ["Sc", 0.4628, 0.6877, 0.7476], ["O", 0.316, 0.6666, 0.9611], ["Sc", 0.1678, 0.1632, 0.6417], ["O", 0.0071, 0.5116, 0.6184], ["Ca", 0.0647, 0.0363, 0.7025], ["O", 0.502, 0.017, 0.9596], ["O", 0.0416, 0.6152, 0.7937], ["Ca", 0.6244, 0.308, 0.7339], ["Sc", 0.8333, 0.5, 0.7817], ["O", 0.1774, 0.0152, 0.6657], ["O", 0.0921, 0.3483, 0.7807], ["Sc", 0.3551, 0.9534, 0.8217], ["O", 0.6719, 0.3448, 0.9641], ["Ca", 0.4981, 0.8321, 0.9362], ["Ca", 0.329, 0.5106, 0.9343], ["Sc", 0.3166, 0.9907, 0.9399], ["Sc", 0.1638, 0.6611, 0.6424], ["O", 0.8137, 0.1499, 0.6179], ["Ca", 0.1498, 0.3396, 0.6985], ["O", 0.0112, 0.0164, 0.9624], ["O", 0.4937, 0.9977, 0.6186], ["Sc", 0.8073, 0.1461, 0.6949], ["O", 0.3228, 0.153, 0.6185], ["O", 0.2478, 0.2384, 0.7287], ["O", 0.6633, 0.5021, 0.675], ["O", 0.2621, 0.5226, 0.729], ["O", 0.6759, 0.8459, 0.9595], ["O", 0.846, 0.6692, 0.9592], ["Ca", 0.8732, 0.9859, 0.7571], ["O", 0.233, 0.8192, 0.8501], ["Ca", 0.9969, 0.3261, 0.6397], ["Sc", 0.2557, 0.0933, 0.7578], ["Sc", 0.9026, 0.9204, 0.8498], ["O", 0.0179, 0.6566, 0.6724], ["O", 0.23, 0.0796, 0.9148]]}, "definitions": "The barrier for holes is the channel's valence edge less the insulator's, and that for electrons is the insulator's conduction edge less the channel's. By our own rule, the glass's valence edge passes over one filled level for every 20 anions, which in oxides usually puts it 0.2 to 0.7 eV under the highest, and with nitrogen can put it further. Its conduction edge passes over up to as many empty levels that are spread over fewer than ten atoms.", "run_times": ["r²SCAN and HSE06 on the channel's crystal (4 atoms): 11 s on 16 vCPUs (Intel Xeon).", "melt, quench and vibrations of the glass with PET-MAD, 6 runs (110 atoms): 2,380 to 2,466 s each on 4 vCPUs (AMD EPYC).", "r²SCAN relaxation of the glass in the DFT code, 6 runs (110 atoms): 155 to 842 s each on 16 vCPUs (Intel Xeon).", "levels of the glass in the DFT code, once with HSE06 and twice with dielectric-dependent PBE0, 6 runs (110 atoms): 459 to 2,198 s each on 16 vCPUs (Intel Xeon).", "melt and quench of the insulator on the channel with PET-MAD, 10 runs (287 atoms): 1,112 to 1,714 s each on 16 vCPUs (AMD EPYC, Intel Xeon).", "r²SCAN relaxation of the stack in the DFT code, 10 runs (377 atoms): 511 to 2,278 s each on 16 vCPUs (Intel Xeon)."]}